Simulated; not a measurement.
{"formula": "ScPdGa4", "space_group": "Cmcm", "property": "optical response and colour of a metal", "method": {"name": "r²SCAN", "program": "dft", "known_error": "In our tests on 21 metals, its reflectance near 633 nm missed the measured one by 4 percentage points in the median, but by 19 to 28 in copper, TiN and AuAl₂, and in an earlier test by 38 in VN."}, "notes": ["The spectrum is that of independent particles, without local fields or spin–orbit coupling. The free electrons' damping isn't calculated, but taken as 0.1 eV. The transitions between bands are smeared by 0.1 eV, and their lifetimes, which would smooth peaks and dips, are left out.", "A reflectance is a flat surface's at normal incidence, and the colour is that of its mirror reflection in daylight. They and ε are means over polarisations. The film is free-standing and has that mean ε, and the sunlight is AM1.5G. The sphere is far smaller than the wavelength, and a value for a range is a mean over photon energy.", "The lowest plasmon is taken as the first energy at which ε₁ rises through zero with an ε₂ under 2, or under 5 if that zero is sharp. The strongest peak of energy loss can lie far higher. Over 8 eV ε₁ often grazes zero, so the plasmon can be many eV wide, and another zero could have counted. Its energy hasn't been tested against measurement."], "values": {"unscreened_plasma_energy_of_free_electrons_eV": 4.35, "least_unscreened_plasma_energy_over_polarisations_eV": 3.31, "polarisation_of_plasmon_and_onset": "along a", "lowest_plasmon_eV": 14.58, "interband_onset_eV": null, "reflectance_percent": {"450 nm": 62, "550 nm": 64, "633 nm": 63, "650 nm": 63}, "permittivity_at_633_nm": {"ε1": -2.2, "ε2": 32}, "interband_ε2": {"0.5 eV": 65, "0.75 eV": 51, "1 eV": 41, "1.25 eV": 36, "1.5 eV": 36, "2 eV": 32, "3 eV": 18, "5 eV": 6.6}, "plasmonic_quality_−ε1/ε2_at_633_nm": 0.07, "colour_CIELAB": {"L*": 84, "a*": -1, "b*": 1, "C*": 1}, "sunlight_absorbed_by_an_opaque_piece_percent": 36, "daylight_through_a_10_nm_film_percent": 14, "width_of_hyperbolic_range_eV": 0.0, "absorption_of_a_small_sphere_in_water_um2_per_um3": {"400 to 700 nm": 11, "700 to 1350 nm": 3.7}, "mean_interband_ε2_from_800_to_2500_nm": 44}, "structure": {"cell": {"a": 4.115, "b": 14.954, "c": 6.644}, "sites": [["Sc", "4c", 0, 0.3747, 0.25], ["Pd", "4c", 0, 0.723, 0.25], ["Ga", "4a", 0, 0, 0], ["Ga", "4c", 0, 0.5577, 0.25], ["Ga", "8f", 0, 0.1741, 0.0474]], "relaxed_in": "r²SCAN", "starting_structure": "a calculated one from the Alexandria database"}, "ground_state": {"method": "r²SCAN", "program": "dft", "energy_above_hull_meV_per_atom": 40, "magnetic_order": "none"}, "notes_on_the_results": {"notes": ["The free electrons' plasma energy is 4.35 eV (5.5 along a, 3.3 along b and 4.0 along c). The plasmon is given for light polarised along a, where the crystal conducts best. That polarisation's ε₁ first rises through zero at 1.35 eV, but with an ε₂ of 30 that is too damped to count as a plasmon. The lowest zero that is sharp, or has little loss, is the plasmon at 14.58 eV.", "For light polarised along a, the ε₂ of the transitions between bands is already over 1 at 0.3 eV, the lowest energy that is looked at, so no onset is given. A clear window, in which it stays under 1 just above the plasmon, is looked for only where the plasmon lies under 5 eV.", "At 633 nm, by axis, ε is −3.2 + 28i along a, 5.2 + 36i along b and −8.6 + 33i along c. Depending on the polarisation, it reflects 61% along a, 61% along b and 66% along c, a contrast of 6 points by the unrounded values.", "The absorption of a small sphere of it in water has no strong, clear peak between 0.5 and 5 eV, but rises to 77 μm² per μm³ by 5 eV. The sphere's plasmon needs ε₁ near −3.5 and a small ε₂.", "From 0.57 eV to 2.16 eV, ε₁ is negative for one polarisation and positive for another. But to count as hyperbolic it has to be larger in size than ε₂ in both, and no such range is 0.05 eV wide. Within that stretch it comes nearest at 0.92 eV, where ε is −20 + 37i along a, 21 + 40i along b and −19 + 61i along c.", "The remaining notes are on the crystal's structure and ground state.", "The crystal's relaxation began in space group P2_1/m with 12 atoms in the primitive cell, and ended within 0.03 Å of the higher symmetry of space group Cmcm."]}, "run_times": {"this_property": ["r²SCAN single point with independent-particle optics (12 atoms, 320 k-points, 160-point k-mesh for the optics, 163 bands, k·p interpolation between the k-points): 62 s on 16 vCPUs (AMD EPYC)."]}}